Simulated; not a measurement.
{"formula": "YScIrAg", "space_group": "F-43m", "property": "Bader charges", "method": {"name": "r²SCAN, with Bader's analysis of the density", "program": "our DFT code", "known_error": "In our tests on over 100 crystals, our DFT code's and VASP's mean charges of an element differed by 0.01 e in the median, and by about 0.3 e at most, in perchlorates, where our DFT code's match a calculation with all the electrons."}, "notes": ["A Bader charge is not an oxidation state: in a salt it's usually smaller, and in an alloy it also counts how the atoms share the space.", "Our own script averages the atoms' charges, and gives any maximum of the density on a bond between two like atoms of a non-metal or metalloid to those atoms.", "Electrons between the atoms, as in an electride, count as an atom's unless the density has a maximum there.", "The values leave out spin–orbit coupling."], "values": {"mean_charges_e": {"Y": 1.66, "Sc": 1.58, "Ir": -2.24, "Ag": -1.0}, "mean_basin_volumes_Å3": {"Y": 14.3, "Sc": 11.4, "Ir": 30.5, "Ag": 23.0}}, "structure": {"cell": {"a": 6.815}, "sites": [["Y", "4a", 0, 0, 0], ["Sc", "4b", 0.5, 0.5, 0.5], ["Ir", "4c", 0.25, 0.25, 0.25], ["Ag", "4d", 0.75, 0.75, 0.75]], "relaxed_in": "r²SCAN", "starting_structure": "a calculated one from the Alexandria database"}, "ground_state": {"method": "r²SCAN", "program": "our DFT code", "energy_above_hull_meV_per_atom": 92, "magnetic_order": "none"}, "run_times": {"this_property": ["Our DFT code, r²SCAN single point with Bader charges (4 atoms, 14×14×14 k-mesh): 15 s on 4 vCPUs (AMD EPYC)."]}}